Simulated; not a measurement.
{"formula": "BaGeP2", "space_group": "I-42d", "property": "refractive index and optical absorption", "method": {"name": "r²SCAN+rVV10 by independent particles, moved to HSE06's gap, without excitons, local fields, phonons or spin–orbit coupling", "program": "dft", "known_error": "In our tests on 54 crystals with direct gaps over 1.2 eV, it missed the refractive index measured below the gap by 3% on average, while Abbe numbers were about a quarter too high, and absorption near the edge was often only half the measured."}, "notes": ["The onsets share the error of HSE06's gap. In our tests on 150 semiconductors to which it gave 1 to 4 eV, HSE06 missed the measured gap by 0.3 eV on average, and was up to about 1 eV too narrow in ionic ones."], "caution": "Some of these results are doubtful; see the notes after them.", "structure": {"cell": {"a": 7.202, "c": 7.881}, "sites": [["Ba", "4a", 0, 0, 0], ["Ge", "4b", 0, 0, 0.5], ["P", "8d", 0.3458, 0.25, 0.125]], "relaxed_in": "r²SCAN+rVV10", "starting_structure": "a calculated one from the Alexandria database"}, "values": {"refractive_index_at_long_wavelengths": 3.1, "electronic_permittivity": 9.61, "refractive_index_at_589_nm": 3.69, "refractive_index_at_589_nm_by_polarisation": {"across c": 3.8, "along c": 3.45}, "birefringence_at_long_wavelengths": 0.369, "birefringence_at_589_nm": 0.354, "abbe_number": null, "onset_of_direct_absorption_at_1_per_μm_eV": 2.1, "onset_above_band_gap_eV": 0.99, "onset_of_direct_absorption_at_10_per_μm_eV": 2.53, "direct_absorption_at_589_nm_per_μm": 1.0, "efficiency_of_an_ideal_solar_cell_0.5_μm_thick_by_direct_absorption_percent": 11.0}, "ground_state": {"method": "r²SCAN+rVV10", "program": "dft", "energy_above_hull_meV_per_atom": 59, "magnetic_order": "none"}, "notes_on_the_results": {"notes": ["Every transition is moved up by 0.39 eV, which makes the least direct gap 1.32 eV, as in HSE06. The band gap in HSE06 is 1.12 eV, and without phonons nothing is absorbed between the two.", "The transition across r²SCAN+rVV10's least direct gap, at Γ, is forbidden or nearly so: its Kane energy 2|p|²/m is under 0.01 eV. The first transition at that point whose mean Kane energy is 1 eV or more lies 0.85 eV higher.", "Direct absorption that is under 1 per μm, but can still matter in a thick piece, begins at the least direct gap of 1.32 eV.", "Some polarisation reaches 1 per μm at 2.02 eV, and at 2.25 eV all of them do, a spread of 0.23 eV. By axis, it is first reached at 2.25 eV across c and 2.02 eV along c.", "Up to 8 eV, the mean ε₂, smoothed by 0.1 eV, has peaks of 16 at 3.5 eV and 15 at 4.3 eV.", "Light of 589 nm lies above the direct gap, so the index there is the real part of a complex one, which we haven't tested and which can change fast with the wavelength. The mean index rises by 0.5707 from 656 to 486 nm, for an Abbe number of 4.7, which doesn't count, since the crystal absorbs at or near those wavelengths.", "Sunlight (AM1.5G) offers 43.8 mA/cm² above the band gap of 1.12 eV, of which a film 500 nm thick on a mirror, with no reflection at its front, absorbs 15.0 by direct transitions. With only the radiative loss of a perfect absorber with that gap, a film's efficiency would be 11.0%.", "The remaining notes are on the crystal's structure and ground state.", "At its size, the gap in r²SCAN+rVV10 is typically 20 to 40% too narrow, by our tests, and can be under half the real one."]}, "run_times": {"this_property": ["HSE06 single point with band energies (8 atoms, 5×5×5 k-mesh, bands at 2 k-points): 24 s on 16 vCPUs (AMD EPYC).", "r²SCAN+rVV10 single point with independent-particle optics (8 atoms, 192 k-points, 48-point k-mesh for the optics, 82 bands, k·p interpolation between the k-points): 24 s on 4 vCPUs (AMD EPYC).", "r²SCAN+rVV10 single point with independent-particle optics (8 atoms, 192 k-points, 1 k-point for the optics, 23 empty bands): 16 s on 4 vCPUs (AMD EPYC).", "Together these used 9.1 vCPU-minutes."]}}